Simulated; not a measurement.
{"material": "amorphous Zr₇₁Ni₂₉", "family": "amorphous metals", "design": {"base": "Zr", "second": "Ni", "second_percent": 29, "third": null, "third_percent": 0, "fourth": null, "fourth_percent": 0}, "nominal_atomic_percent": {"Ni": 29.0, "Zr": 71.0}, "method": "The learned potential PET-MAD-S 1.6 cooled 6 melts of about 100 atoms (starting temperature 1900 to 2000 K) at 15 to 16 K/ps, with its pressure corrected to DFT's, to 45% of their starting temperature, and then to 300 K in a few ps. r²SCAN then relaxed each glass's atoms and volume at 0 K. So fast a quench leaves more disorder than a real glass has, and the composition may really crystallise or unmix. VASP then calculated the cells in r²SCAN at one k-point, without spin. A cell counts as relaxed if no force is over 0.15 eV/Å. For the moduli, our DFT code relaxed the atoms of each cell further, to a tolerance of 0.01 eV/Å, in r²SCAN at one k-point, at VASP's volume and with spin treated as in VASP. In the cells that gave moduli, atoms moved by up to 1.00 Å, so some of the moduli are of a slightly different structure from the other values'. Our DFT code then relaxed the atoms again under each of six strains, at ±1%. A cell gives no moduli if an atom then moves by over 0.15 Å. The cells that stay elastic may be stiffer than the others. A standard error from two or three cells can be far too small. One k-point is coarse for a metal, so a finer mesh could move the moduli either way. The moduli are Voigt's averages, an upper bound. Neighbours are counted within the mean of their solid-angle shells, and their means are over the atoms. The mean bond length averages each kind of bond's median. The formation energy is from the elements' crystals and molecules, whose runs had their own cutoff and k-meshes, with no correction.", "check_against_measurements": {"summary": "Against measurements on amorphous metals, this method's mean error, and its root-mean-square error in a change, were: density 3% high and 9% (31 cases); Young's modulus 9% low and 17% (58 cases, and 2 with no value). Over amorphous materials of all sorts, they were 1% high and 2% for 50 bond lengths, and 1% high and 13% for 53 coordination numbers. No formation energy or thermal conductivity was compared. Magnetisations were compared almost only for alloys rich in Fe, Co and Ni. The spins start parallel, so a dilute alloy can keep a moment here and really be no ferromagnet, as Co₄₅Y₅₅ did, with 0.12 T. Moduli for which DFT relaxed the atoms under strain, as here, weren't compared with measurements. In those that were, a learned potential proposed how the atoms shift, which relaxes them less fully, and so gives stiffer values. So this record's method is probably further below measured moduli, on average, than that comparison shows.", "properties": {"density": {"bar": "missed, with an error in a change of 9%, against a bar of 5.5% and 80% for predicting no change", "least_change_taken_as_resolved": "10%"}, "Young's modulus": {"bar": "unchecked", "least_change_taken_as_resolved": "22%"}}}, "density_g_per_cm3": {"mean": 7.015, "standard_error": 0.006, "cells": 6}, "youngs_modulus_gpa": {"mean": 59.476, "standard_error": 4.672, "cells": 3}, "mean_coordination": {"mean": 12.367, "standard_error": 0.034, "cells": 6}, "mean_bond_length_angstrom": {"mean": 3.025, "standard_error": 0.004, "cells": 6}, "formation_energy_ev_per_atom": {"mean": -0.153, "standard_error": 0.004, "cells": 6}, "reuss_lower_bound_on_youngs_modulus_gpa": 54.637, "neighbours": {"Ni": {"Ni": {"number": 1.402, "median_distance_angstrom": 2.636}, "Zr": {"number": 8.615, "median_distance_angstrom": 2.757}}, "Zr": {"Ni": {"number": 3.519, "median_distance_angstrom": 2.757}, "Zr": {"number": 9.808, "median_distance_angstrom": 3.241}}}, "notes_on_the_results": {"remarks": ["Cell 1 gave no elastic constants. An atom moved by over 0.15 Å under a strain of 1%, which doesn't count as elastic.", "Cell 2 gave no elastic constants. An atom moved by over 0.15 Å under a strain of 1%, which doesn't count as elastic.", "Cell 4 gave no elastic constants. An atom moved by over 0.15 Å under a strain of 1%, which doesn't count as elastic."]}, "run_times": ["tight r²SCAN relaxation in our DFT code, 6 runs (100 atoms): 61 to 378 s each on 16 vCPUs (AMD EPYC, Intel Xeon).", "r²SCAN relaxations in our DFT code at a strain of each sign, 26 runs (100 atoms): 85 to 195 s each on 16 vCPUs (AMD EPYC, Intel Xeon)."]}